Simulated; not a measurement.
{"step": "BHCl* → BH* + Cl*", "face": "W(110)", "about": "Part of a network of reactions for the thermal atomic layer deposition of W on itself. The slab was cut from the crystal at rev-vdW-DF2's lattice (a = 3.172 Å), and is 6.7 Å thick, with its lowest 50% of atoms held. In rev-vdW-DF2's tests of this slab with Cl, CO and an adatom, a finer k-mesh than the energies' moved an energy of adsorption by up to 0.04 eV (2.1%), a wider cell (where the site was the same) by 0.010 eV (0.5%), and more held layers by 0.02 eV (0.8%), where the percentages are of those energies' mean size.", "method": "Plane-wave PAW DFT in our DFT code. rev-vdW-DF2 made the structures and vibrations, from starts that learned potentials proposed, and r²SCAN+rVV10, optB88-vdW and RPBE are single points on those structures. optB88-vdW is close kin to rev-vdW-DF2, so their agreement shows little, and RPBE has no dispersion, so it binds large fragments too weakly. A star marks what is adsorbed. Each fragment is alone in its cell on a clean face, where a film that grows is crowded and rough. Energies are electronic, with no zero-point energy unless they say so. The slab is W64, with its lowest 32 atoms held, in a cell of 1.14 nm² by 22.5 Å, with a dipole correction. Its k-mesh is 3×3 for structures and 3×3 for energies, which are extrapolated from a Gaussian smearing of 0.2 eV. Each energy had a search for lower electronic states. rev-vdW-DF2's also tested for a magnet, and the other methods have spin only where it found one. Wavenumbers are with the slab held still, so by the reduced mass the stretch of a bond to one of its atoms is too low, by up to about half where that atom is much the lighter. Reactants and products are each at their lowest found, and apart, from runs that aren't among those timed here. Atoms count as bonded within 1.22 times the sum of their covalent radii plus 0.1 Å, and hollows of different stacking aren't told apart.", "search": "The learned potential PET-MAD began 18 scans and 40 guesses with the bonds half made, and refined the lowest, which it also tried at 24 other places. Another learned potential climbed from 32 copies of the lowest tops. DFT tried 2 of the lowest paths, and a lower one may exist. Moves between sites and conformers are taken to be faster than the step. One calculator jumped between all these structures, which is the likely cause of any warning on its trajectory's energy.", "known_errors": ["Against 15 barriers of small molecules on Ru, Rh, Ir and NiAl, derived from measurements (three are those of functionals that match molecular beams, one of them RPBE), the mean absolute error was 0.41 eV (46% of the mean size) in rev-vdW-DF2, 0.50 (55%) in r²SCAN+rVV10, 0.35 (39%) in optB88-vdW and 0.16 (18%) in RPBE. On average rev-vdW-DF2 put the 7 from the gas 0.56 eV (77%) too low, the 5 splittings on the surface 0.29 eV (31%) too low and the 3 recombinations 0.28 eV (22%) too high. In rev-vdW-DF2, 29 differences between them of over 0.2 eV (0.87 on average) were 58% off, and 86% had the right sign. So rev-vdW-DF2 missed our pass mark (0.2 eV and 25%, with differences under 50% off and 85% right in sign). RPBE met it. Trends between faces are barely tested. No measured case had a halogen, a precursor or a large ligand, or was on Mo or a silicide.", "A random 162 steps were searched again on PET-MAD alone, about three times as hard and from another seed. In rev-vdW-DF2 its top was over 0.1 eV lower (about 14% of a typical barrier) in 24, and that much higher in 11. Only 10 of the lower ones were converged saddles that lead to the products, and those were at most 0.5 eV lower.", "As a test of the program alone, VASP made r²SCAN+rVV10 single points on the same structures for 1099 steps of smaller fragments without spin. Its barriers differed from our DFT code's by a mean 0.004 eV (0.6% of their mean size), and by at most 0.03."], "outcome": "The top is a saddle that was converged on DFT's forces, with a negative curvature along its mode. DFT relaxations from its two sides gave the structures before and after it. Those could stop at 0.05 eV/Å, so either may be a shelf and no true minimum.", "top_above_the_reactants_eV": {"rev-vdW-DF2": 0.4, "r²SCAN+rVV10": 0.39, "optB88-vdW": 0.43, "RPBE": 0.57, "range": "0.18 eV, 40% of their mean size (0.04 eV without RPBE)"}, "reaction_energy_eV": {"rev-vdW-DF2": -0.79, "r²SCAN+rVV10": -0.89, "optB88-vdW": -0.8, "RPBE": -0.65, "range": "0.24 eV, 31% of their mean size (0.10 eV without RPBE)", "signs": "agree"}, "rates": {"about": "By transition-state theory, at kT/h over the highest in free energy of the top and the two sides, with no tunnelling, diffusion or count of equivalent paths. Where two fragments meet, a constant is per site, and is to be multiplied by both coverages. The adsorbate's atoms vibrate harmonically on a rigid slab, with imaginary modes and those under 50 cm⁻¹ raised to that, which understates the entropy of what is loosely bound.", "°C": [200, 300, 400], "forward": {"rev-vdW-DF2_zero_point_change_to_the_top_eV": -0.03, "rev-vdW-DF2_prefactor_over_the_top_at_300_°C_per_s": "1.4e+12", "log10_rate_constant_per_s": {"rev-vdW-DF2": [8.2, 8.9, 9.4], "r²SCAN+rVV10": [8.2, 8.9, 9.4], "optB88-vdW": [7.9, 8.7, 9.2], "RPBE": [6.4, 7.4, 8.2], "range": [1.8, 1.5, 1.2], "range_without_RPBE": [0.3, 0.2, 0.2]}}, "backward": {"rev-vdW-DF2_zero_point_change_to_the_top_eV": -0.01, "rev-vdW-DF2_prefactor_over_the_top_at_300_°C_per_s": "5.6e+12", "log10_rate_constant_per_s": {"rev-vdW-DF2": [0.1, 2.3, 3.9], "r²SCAN+rVV10": [-0.8, 1.6, 3.2], "optB88-vdW": [-0.2, 2.0, 3.6], "RPBE": [-0.1, 2.1, 3.7], "range": [0.9, 0.7, 0.7], "range_without_RPBE": [0.9, 0.7, 0.7]}}}, "in_rev-vdW-DF2": {"apart": {"BHCl*": "B to 4 W; H to 1 W; Cl to 1 W", "BH*": "B to 4 W", "Cl*": "Cl to 3 W"}, "along_the_path": {"before": {"eV_against_the_top_on_the_structures_mesh": -0.41, "parting_B1–Cl3_Å": 1.8, "bonded": "B to 4 W; H to 1 W; Cl to 1 W"}, "top": {"eV_against_the_top_on_the_structures_mesh": 0.0, "parting_B1–Cl3_Å": 2.19, "bonded": "B to 3 W; H to 1 W; Cl to 2 W"}, "after": {"eV_against_the_top_on_the_structures_mesh": -0.55, "parting_B1–Cl3_Å": 3.0, "bonded": "B to 3 W; H to 1 W; Cl to 3 W"}}, "at_the_top": {"bonds_to_the_slab_Å": {"B1–W(s)": [2.15, 2.26, 2.31], "H2–W(s)": [2.03], "Cl3–W(s)": [2.6, 2.67]}, "own_bonds_Å": {"B1–H2": 1.27, "B1–Cl3": 2.19}, "bader_charge_e": -0.98, "bader_charges_e": {"B1": 0.06, "H2": -0.51, "Cl3": -0.53}, "work_function_eV": {"clean": 5.02, "with_it": 4.9}, "d_band_centre_of_the_bonded_atoms_when_clean_eV": 0.0, "largest_move_of_a_slab_atom_Å": 0.08, "wavenumbers_cm-1": "204i 98 115 220 461 470 539 953 2089", "structure_Å": "B1 0.00 0.00 1.44; H2 -0.33 -1.10 1.97; Cl3 2.03 0.07 2.27; W(s) 1.31 1.21 0.05; W(s) -1.42 1.21 0.07; W(s) -0.54 -1.48 -0.01; W(s) 2.27 -1.42 0.06"}}, "run_times": ["a search for a fragment's poses with the learned potential PET-MAD (67 atoms): 120 s on 16 vCPUs (Intel Xeon).", "a search for a step's saddles with the learned potential PET-MAD (67 atoms): 615 s on 16 vCPUs (Intel Xeon).", "rev-vdW-DF2 search for a saddle and its ends in our DFT code, with the learned potential PET-MAD choosing the steps (67 atoms): 968 s on 16 vCPUs (AMD EPYC).", "rev-vdW-DF2 relaxation of a slab in our DFT code (64 atoms): 78 s on 16 vCPUs (Intel Xeon).", "rev-vdW-DF2 single point on a slab in our DFT code, with a search for lower electronic states, 3 runs (64 to 67 atoms): 35 to 337 s each on 16 vCPUs (AMD EPYC).", "r²SCAN+rVV10 single point on a slab in our DFT code, with a search for lower electronic states, 2 runs (64 to 67 atoms): 126 to 196 s each on 16 vCPUs (AMD EPYC, Intel Xeon).", "optB88-vdW single point on a slab in our DFT code, with a search for lower electronic states, 2 runs (64 to 67 atoms): 75 to 103 s each on 16 vCPUs (AMD EPYC, Intel Xeon).", "RPBE single point on a slab in our DFT code, with a search for lower electronic states, 2 runs (64 to 67 atoms): 36 to 39 s each on 16 vCPUs (AMD EPYC).", "searches for saddles and their ends with a learned potential, and not DFT (67 atoms): 15 s on one shared H100.", "rev-vdW-DF2 force constants of an adsorbate by finite differences in our DFT code (67 atoms): 463 s on 16 vCPUs (AMD EPYC)."]}